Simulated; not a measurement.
{"formula": "TaSbO4", "space_group": "Pnna", "property": "relaxed structure and formation energy", "method": {"name": "r²SCAN", "program": "dft", "known_error": "On oxides and halides in our tests, it missed measured formation enthalpies by 0.07 eV per atom and volumes by 1% on average. Its competing phases and elements may have used any of our builds. Put on one zero, their energies agreed within 0.13 meV per atom in nine of ten, but about one magnetic run in fifty ended in another state."}, "notes": ["A learned potential took the relaxation's first steps, and DFT finished it. No distortion of lower symmetry was looked for, except any that an order of spins or orbitals brings, so the crystal may be unstable against one.", "The values with spin–orbit coupling rest on a further run, with no atom moved. All the others leave it out.", "The hull is built from a list of measured and predicted phases of these elements, in the same method. Most of those were relaxed by a learned potential and then loosely by DFT, which in a few left the potential's cell as it was.", "In our tests the cohesive energies of 22 transition metals missed by 0.4 eV per atom on average, and a compound carries its elements' errors in proportion.", "A label such as O1 counts that element's sites, in the structure's order.", "The formation energy is relative to bcc Ta, rhombohedral Sb and O₂ molecules.", "The relaxed crystal is itself among the listed phases, one from the Materials Project.", "In a wide-gap oxide of Ti, V, Nb, Ta, Mo or W, the gap in r²SCAN is typically 0 to 15% below the measured edge of absorption, by our tests."], "structure": {"cell": {"a": 5.56, "b": 11.887, "c": 4.97}, "sites": [["Ta", "4d", 0.1236, 0.25, 0.25], ["Sb", "4c", 0.25, 0, 0.6958], ["O", "8e", 0.0808, 0.0948, 0.4165], ["O", "8e", 0.1513, 0.6991, 0.5075]], "relaxed_in": "r²SCAN", "before_relaxation": {"source": "a calculated one from the Materials Project", "space_group": "Pnna", "cell": {"a": 5.553, "b": 11.866, "c": 4.97}, "sites": [["Ta", "4d", 0.1232, 0.25, 0.25], ["Sb", "4c", 0.25, 0, 0.6974], ["O", "8e", 0.0793, 0.0948, 0.4178], ["O", "8e", 0.1506, 0.6982, 0.5077]]}}, "values": {"formation_energy_eV_per_atom": -2.422, "energy_above_hull_meV_per_atom": 0, "cohesive_energy_eV_per_atom": 6.07, "band_gap_eV": 3.43, "gap_is_direct": false, "least_direct_gap_eV": 3.48, "density_g_per_cm3": 7.42, "volume_Å3_per_atom": 13.69, "magnetic_order": "none", "formation_energy_with_spin_orbit_eV_per_atom": -2.413, "band_gap_with_spin_orbit_eV": 3.35, "least_direct_gap_with_spin_orbit_eV": 3.41, "dimensions_of_bonding": 3, "is_polar": false, "nearest_neighbours_Å": {"Ta–O": 1.89, "Sb–O": 2.02}, "neighbours": {"Ta": "6 O (2 at 1.89 and 4 at 2.04 Å) [TaO₆ octahedron, angles 83 to 97°]", "Sb": "6 O (2 at 2.02, 2 at 2.23 and 2 at 2.84 Å)", "O1": "2 Sb at 2.02 and 2.23 Å and 1 Ta at 2.04 Å", "O2": "2 Ta at 1.89 and 2.04 Å (143° apart) and 1 Sb at 2.84 Å"}, "shortest_distances_of_other_pairs_Å": {"Sb–Sb": 3.39, "Ta–Sb": 3.64, "Ta–Ta": 3.73}, "lowest_mixture_of_other_formulas": [{"formula": "Ta2O5", "space_group": "C2/c", "share_of_atoms": 0.583, "formation_energy_eV_per_atom": -3.09, "structure_is_by_analogy": true}, {"formula": "Sb2O3", "space_group": "Fd-3m", "share_of_atoms": 0.417, "formation_energy_eV_per_atom": -1.406, "structure_is_from": "the Materials Project"}], "energy_above_that_mixture_meV_per_atom": -34}, "measured": ["Measured on SbTaO4 (phase not stated): band gap 3.7 eV (powder).", "Measured on TaSbO4 (Pna21): band gap 3.7 eV (powder, diffuse reflectance).", "Measured on SbTaO4 (stibiotantalite, Pna21): density 7.53 g/cm³.", "Measured on SbTaO4 (stibiotantalite, Pna21): density 7.46 g/cm³.", "Measured: volume 13.37 Å³/atom (diffraction)."], "notes_on_the_results": {"notes": ["Through its 6 O, Ta shares edges with 2 Sb, and corners with 4 Ta (Ta–O–Ta 143°) and 4 Sb. Through its 6 O, Sb shares edges with 2 Ta and 2 Sb, and corners with 4 Ta.", "Another structure of this formula, one built by analogy with a form of NbSbO₄, in space group Pna2_1, lies 1 meV per atom below the crystal, which counts as a tie, and has nearly the same volume.", "No moments survive from a start with parallel spins.", "The band gap is indirect, from a point near k = (0, 0, 0.21) to Γ. At their nearest, the two edges' k-points lie 0.26 Å⁻¹ apart. The least direct gap lies at Γ. Here k is in the reciprocal axes of the conventional cell."]}, "run_times": {"relaxation_and_ground_state": ["r²SCAN single point, 3 runs (24 atoms): from 11 s (24 k-points, spin-polarised) to 14 s (120 k-points) on 4 vCPUs, summing to 37 s.", "r²SCAN relaxation (24 atoms, 24 k-points, 6 steps): 14 s on 4 vCPUs (AMD EPYC).", "r²SCAN single point with band energies, 3 runs (24 atoms, 24 k-points): from 13 s (bands at 20 k-points) to 29 s (bands at 71 k-points) on 4 vCPUs (Intel Xeon), summing to 60 s.", "r²SCAN+SOC single point with band energies (24 atoms, 18 k-points, bands at 14 k-points): 3 s on one H100 GPU.", "Together these used 7.4 vCPU-minutes and 3 s of an H100."]}}